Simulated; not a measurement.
{"formula": "Li6CrH8", "space_group": "Fm-3m", "property": "magnetic ground state among collinear orders", "method": {"name": "r²SCAN", "program": "dft", "known_error": "On metals of V to Ni other than oxides and halides in our tests, it told rightly whether a magnet has a net moment or is an antiferromagnet in 82 of 96, made strong magnets' net moments 14% too large on average, and gave moments to 13 of 22 that have no magnetic order. Its competing phases and elements may have used any of our builds. Put on one zero, their energies agreed within 0.13 meV per atom in nine of ten, but about one magnetic run in fifty ended in another state."}, "notes": ["The moments are spins alone, and a site's is that within a sphere whose radius is about 0.4 of its atom's shortest bond.", "The polarisation is averaged over about 0.1 eV.", "r²SCAN can give a metal moments that are too large, or that the real one lacks, and can choose the wrong order.", "r²SCAN puts the magnetic metals Cr, Fe and Co too low in energy beside many of their compounds, so this crystal's energy above the hull may be too high."], "caution": "Some of these results are doubtful; see the notes after them.", "values": {"magnetic_order": "ferromagnetic", "kind_of_order_is_decided_in_this_method": true, "net_moment_μB_per_formula_unit": 4.0, "magnetisation_T": 0.35, "site_moments_μB": {"Cr": 2.62}, "spin_polarisation_at_fermi_level_percent": 100, "whole_band_gap_of_the_insulating_spin_eV": 3.66, "list_of_orders": [{"order": "parallel spins", "energy_meV_per_magnetic_atom": 0}, {"order": "spins opposed in half of the Cr–Cr pairs at 5.72 Å", "energy_meV_per_magnetic_atom": 42}, {"order": "spins opposed in 2/3 of the Cr–Cr pairs at 5.72 Å", "energy_meV_per_magnetic_atom": 113}]}, "structure": {"cell": {"a": 8.092}, "sites": [["Li", "24d", 0, 0.25, 0.25], ["Cr", "4a", 0, 0, 0], ["H", "8c", 0.25, 0.25, 0.25], ["H", "24e", 0.2255, 0, 0]], "relaxed_in": "r²SCAN", "starting_structure": "a calculated one, made by putting other elements into a structure from the Materials Project or the Crystallography Open Database and relaxing it with the learned potential PET-OMat"}, "ground_state": {"method": "r²SCAN", "program": "dft", "energy_above_hull_meV_per_atom": 41}, "notes_on_the_results": {"notes": ["By their coarse meshes of k-points, the list's energies can be several meV off.", "This is the lowest state found from ten collinear starts. The list's distances and energies, per Cr, are from rougher runs with fewer k-points, on one structure close to the final one. With the two compared states relaxed and with the full k-points, the best other state lies 39 meV per Cr higher.", "The best other state has relaxed into a structure that differs from the ground state's by a strain of up to 2.4% and shifts of up to 0.04 Å. A start with parallel spins that is relaxed from there reaches no clearly lower form.", "The ground state's Fermi level lies about 1.2 eV above a gap of about 1.7 eV, with 1 electron between them for every 15 atoms. It is a half-metal, with its gap in the minority spin."]}}